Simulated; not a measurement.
{"formula": "AgP3Se6", "space_group": "C2", "property": "spin–orbit splittings at the band edges", "method": {"name": "r²SCAN with spin–orbit coupling", "program": "dft", "known_error": "In our tests on 11 semiconductors with no atom heavier than tellurium, r²SCAN's split-off energies were typically 5% under the measured ones (in Carrier and Wei, arXiv:cond-mat/0403409), while its gaps are usually too narrow, and its spin splittings have had only one test against measurement (Sakano et al., arXiv:1205.3005)."}, "notes": ["The bands, and so the gap, were made self-consistent with spin–orbit coupling, with no atom moved.", "Coordinates of k are in the reciprocal axes of the conventional cell.", "The remaining notes are on the crystal's structure and ground state.", "r²SCAN+rVV10 puts Cu's and Ag's filled d levels too high, so such a compound's gap is typically 0.6 to 1.1 eV too narrow, and can close."], "caution": "The crystal's structure or ground state is in some doubt; see the notes after the results.", "structure": {"cell": {"a": 6.254, "b": 11.385, "c": 6.98, "beta": 105.9}, "sites": [["Ag", "2a", 0, 0, 0], ["P", "2a", 0, 0.3367, 0], ["P", "4c", 0.0501, 0.6828, 0.1655], ["Se", "4c", 0.2197, 0.5225, 0.2793], ["Se", "4c", 0.2402, 0.341, 0.747], ["Se", "4c", 0.224, 0.1976, 0.2397]], "relaxed_in": "r²SCAN+rVV10", "starting_structure": "a calculated one, made by putting other elements into a structure from the Materials Project or the Crystallography Open Database and relaxing it with the learned potential PET-OMat"}, "values": {"r²SCAN_gap_without_the_coupling_eV": 1.05, "r²SCAN_gap_with_the_coupling_eV": 1.01, "valence_top_at": "near k = (0.03, 0.01, 0.48)", "conduction_bottom_at": "near k = (0.35, 1, −0.3)", "valence_spin_splitting_meV": 12, "valence_spin_splitting_coefficient_α_eV_Å": 0.22, "conduction_spin_splitting_meV": 50}, "ground_state": {"method": "r²SCAN+rVV10", "program": "dft", "energy_above_hull_meV_per_atom": 13, "magnetic_order": "none"}, "notes_on_the_results": {"notes": ["Without the coupling, neither edge is a threefold level that lies clear of the other bands, so no split-off energy is given.", "Spins at the valence edge: the band's two branches lie 12 meV apart. The edge lies 0.027 Å⁻¹ from the zone-boundary point k = (0, 0, 0.5), where time reversal makes them meet, and 3.1 meV higher than the band there. Near that point they part by 2αk, with a linear coefficient α of 0.22 eV Å along [2 0 −1] and 0.09 across it. The spins mix Rashba's pattern with a radial one. Their component along any one axis makes up at most 77% of their squared length, with each direction of k weighted by its splitting squared. Rashba's pattern makes up 28% of the spins' squared length, with the same weights.", "Spins at the conduction edge: the band's two branches lie 50 meV apart, with their spins roughly along [1 0 3]. The edge is a valley away from the k-points at which time reversal makes them meet, so it has no linear coefficient. Of such points the band comes nearest to the edge at the zone-boundary point k = (0.5, 0.5, −0.5), 383 meV higher, near which its branches part by 2αk, with α of 0.09 eV Å along [3 −1 −1] and under 0.05 across it.", "The remaining notes are on the crystal's structure and ground state.", "The crystal's relaxation moved far from the starting structure."]}, "run_times": {"this_property": ["r²SCAN single point, 2 runs (10 atoms): 11 s (45 k-points) and 29 s (180 k-points) on 4 vCPUs (AMD EPYC).", "r²SCAN single point with band energies, 2 runs (10 atoms, 45 k-points): 12 s (bands at 16 k-points) and 25 s (bands at 77 k-points) on 4 vCPUs (AMD EPYC).", "r²SCAN+SOC single point with band energies (10 atoms, 45 k-points, with a search for the band edges over many further k-points): 49 s on 16 vCPUs (AMD EPYC).", "Together these used 18 vCPU-minutes."]}}